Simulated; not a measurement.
{"series": "Core levels after adsorption of SiMe3(OEt) on hydroxylated crystalline oxides", "what_changes": "the oxide", "about": "These values are gathered from the members' own records, and the series may have further members that aren't given here. A pair of members is compared in the methods that have both. The methods disagree on it if two put it in opposite orders, each by more than any stated margin, and it's otherwise too close to tell if one is within that margin. Signs are counted likewise. A percentage is null where the mean size is within the margin. Agreement between methods doesn't show that they're right.", "quantities": [{"quantity": "Si 2p3/2 binding energy from the clean face's vacuum level, in eV", "methods_and_checks": ["Plane-wave PAW DFT in VASP 6.6.1, as the difference of total energies with and without a core hole, corrected on a surface for the hole's periodic images. Each functional takes the same structure, which r²SCAN+rVV10 in our DFT code relaxed, mostly from a learned potential's proposal. Each element's binding energies are tied to one measured line, so the functionals' agreement on their size shows little, and it's their changes between members that test them. The runs have a frozen core, and on our test molecules r²SCAN's 2p shifts of Al, Si, P and S were on average 6 to 7% larger than all-electron PySCF's, by up to 0.6 eV, and some metals' were off by as large a share or more. A small shift whose initial- and final-state parts nearly cancel can be off by a larger one. A member with unlike atoms of an element gives the sort that its note names. Unless the quantity names an element, that atom can be of another element from one member to the next, as the one that binds comes first. Outside metals each face has its own zero, its vacuum level, so a change of binding energy between faces includes that of their potentials, and spectra wouldn't show it as it stands. Members can differ in their site and coverage, and their own records have the known errors."], "members": [{"member": "hydroxylated α-Al₂O₃(0001), with 15.3 bridging OH per nm²", "note": "2p3/2 of Si in SiMe3(OEt) (which has no bond to the surface), bonded to O and 3 C; its sort is unchecked against measurements", "r²SCAN": 105.72, "HSE06": 105.74, "PBEsol": 105.67}, {"member": "α-cristobalite SiO₂(101) with 4.9 single silanols per nm²", "note": "2p3/2 of Si in SiMe3(OEt) (which has no bond to the surface), bonded to O and 3 C; its sort is unchecked against measurements", "r²SCAN": 106.41, "HSE06": 106.43, "PBEsol": 106.35}, {"member": "hydroxylated monoclinic ZrO₂(-111), with 4.5 bridging OH per nm²", "note": "2p3/2 of Si in SiMe3(OEt), bonded to O and 3 C; its sort is unchecked against measurements", "r²SCAN": 106.45, "HSE06": 106.51, "PBEsol": 106.37}, {"member": "hydroxylated monoclinic HfO₂(-111), with 2.3 terminal OH and 2.3 bridging OH per nm²", "note": "2p3/2 of Si in SiMe3(OEt), bonded to O and 3 C; its sort is unchecked against measurements", "r²SCAN": 106.41, "HSE06": 106.45, "PBEsol": 106.33}], "agreement": {"margin": 0.1, "all methods": {"on_each_member's_sign": {"agree": 4, "disagree": 0}, "on_each_pair's_order": {"agree": 3, "disagree": 0, "too_close_to_tell": 3}}, "HSE06 against r²SCAN": {"on_each_member's_sign": {"agree": 4, "disagree": 0}, "on_each_pair's_order": {"agree": 3, "disagree": 0, "too_close_to_tell": 3}, "mean_difference": 0.035, "mean_absolute_difference_as_percent_of_the_mean_size": 0.0, "mean_absolute_difference_in_changes_between_members_as_percent_of_their_mean_size": 6.4}, "PBEsol against r²SCAN": {"on_each_member's_sign": {"agree": 4, "disagree": 0}, "on_each_pair's_order": {"agree": 3, "disagree": 0, "too_close_to_tell": 3}, "mean_difference": -0.0675, "mean_absolute_difference_as_percent_of_the_mean_size": 0.1, "mean_absolute_difference_in_changes_between_members_as_percent_of_their_mean_size": 5.0}}}, {"quantity": "shift from free SiMe3(OEt)'s Si bonded to O and 3 C, in eV", "methods_and_checks": ["Plane-wave PAW DFT in VASP 6.6.1, as the difference of total energies with and without a core hole, corrected on a surface for the hole's periodic images. Each functional takes the same structure, which r²SCAN+rVV10 in our DFT code relaxed, mostly from a learned potential's proposal. Each element's binding energies are tied to one measured line, so the functionals' agreement on their size shows little, and it's their changes between members that test them. The runs have a frozen core, and on our test molecules r²SCAN's 2p shifts of Al, Si, P and S were on average 6 to 7% larger than all-electron PySCF's, by up to 0.6 eV, and some metals' were off by as large a share or more. A small shift whose initial- and final-state parts nearly cancel can be off by a larger one. A member with unlike atoms of an element gives the sort that its note names. Unless the quantity names an element, that atom can be of another element from one member to the next, as the one that binds comes first. Outside metals each face has its own zero, its vacuum level, so a change of binding energy between faces includes that of their potentials, and spectra wouldn't show it as it stands. Members can differ in their site and coverage, and their own records have the known errors."], "members": [{"member": "hydroxylated α-Al₂O₃(0001), with 15.3 bridging OH per nm²", "note": "2p3/2 of Si in SiMe3(OEt) (which has no bond to the surface), bonded to O and 3 C; counted from free SiMe3(OEt)'s Si bonded to O and 3 C; its sort is unchecked against measurements", "r²SCAN": -0.52, "HSE06": -0.53, "PBEsol": -0.56}, {"member": "α-cristobalite SiO₂(101) with 4.9 single silanols per nm²", "note": "2p3/2 of Si in SiMe3(OEt) (which has no bond to the surface), bonded to O and 3 C; counted from free SiMe3(OEt)'s Si bonded to O and 3 C; its sort is unchecked against measurements", "r²SCAN": 0.17, "HSE06": 0.16, "PBEsol": 0.12}, {"member": "hydroxylated monoclinic ZrO₂(-111), with 4.5 bridging OH per nm²", "note": "2p3/2 of Si in SiMe3(OEt), bonded to O and 3 C; counted from free SiMe3(OEt)'s Si bonded to O and 3 C; its sort is unchecked against measurements", "r²SCAN": 0.21, "HSE06": 0.24, "PBEsol": 0.14}, {"member": "hydroxylated monoclinic HfO₂(-111), with 2.3 terminal OH and 2.3 bridging OH per nm²", "note": "2p3/2 of Si in SiMe3(OEt), bonded to O and 3 C; counted from free SiMe3(OEt)'s Si bonded to O and 3 C; its sort is unchecked against measurements", "r²SCAN": 0.17, "HSE06": 0.18, "PBEsol": 0.1}], "agreement": {"margin": 0.1, "all methods": {"on_each_member's_sign": {"agree": 3, "disagree": 0, "too_close_to_tell": 1}, "on_each_pair's_order": {"agree": 3, "disagree": 0, "too_close_to_tell": 3}}, "HSE06 against r²SCAN": {"on_each_member's_sign": {"agree": 4, "disagree": 0}, "on_each_pair's_order": {"agree": 3, "disagree": 0, "too_close_to_tell": 3}, "mean_difference": 0.005, "mean_absolute_difference_as_percent_of_the_mean_size": 5.6, "mean_absolute_difference_in_changes_between_members_as_percent_of_their_mean_size": 6.4}, "PBEsol against r²SCAN": {"on_each_member's_sign": {"agree": 3, "disagree": 0, "too_close_to_tell": 1}, "on_each_pair's_order": {"agree": 3, "disagree": 0, "too_close_to_tell": 3}, "mean_difference": -0.0575, "mean_absolute_difference_as_percent_of_the_mean_size": 21.5, "mean_absolute_difference_in_changes_between_members_as_percent_of_their_mean_size": 5.0}}}, {"quantity": "O 1s binding energy from the clean face's vacuum level, in eV", "methods_and_checks": ["Plane-wave PAW DFT in VASP 6.6.1, as the difference of total energies with and without a core hole, corrected on a surface for the hole's periodic images. Each functional takes the same structure, which r²SCAN+rVV10 in our DFT code relaxed, mostly from a learned potential's proposal. Each element's binding energies are tied to one measured line, so the functionals' agreement on their size shows little, and it's their changes between members that test them. The runs have a frozen core, and on our test molecules r²SCAN's 2p shifts of Al, Si, P and S were on average 6 to 7% larger than all-electron PySCF's, by up to 0.6 eV, and some metals' were off by as large a share or more. A small shift whose initial- and final-state parts nearly cancel can be off by a larger one. A member with unlike atoms of an element gives the sort that its note names. Unless the quantity names an element, that atom can be of another element from one member to the next, as the one that binds comes first. Outside metals each face has its own zero, its vacuum level, so a change of binding energy between faces includes that of their potentials, and spectra wouldn't show it as it stands. Members can differ in their site and coverage, and their own records have the known errors."], "members": [{"member": "hydroxylated α-Al₂O₃(0001), with 15.3 bridging OH per nm²", "note": "1s of O in SiMe3(OEt) (which has no bond to the surface), bonded to C and Si; its sort is unchecked against measurements", "r²SCAN": 536.81, "HSE06": 536.77, "PBEsol": 536.89}, {"member": "α-cristobalite SiO₂(101) with 4.9 single silanols per nm²", "note": "1s of O in SiMe3(OEt) (which has no bond to the surface), bonded to C and Si; its sort is unchecked against measurements", "r²SCAN": 537.76, "HSE06": 537.71, "PBEsol": 537.82}, {"member": "hydroxylated monoclinic ZrO₂(-111), with 4.5 bridging OH per nm²", "note": "1s of O in SiMe3(OEt), bonded to C and Si, and to Zr of the surface; its sort is unchecked against measurements", "r²SCAN": 537.68, "HSE06": 537.68, "PBEsol": 537.73}, {"member": "hydroxylated monoclinic HfO₂(-111), with 2.3 terminal OH and 2.3 bridging OH per nm²", "note": "1s of O in SiMe3(OEt), bonded to C and Si, and to Hf of the surface; its sort is unchecked against measurements", "r²SCAN": 537.76, "HSE06": 537.74, "PBEsol": 537.78}], "agreement": {"margin": 0.1, "all methods": {"on_each_member's_sign": {"agree": 4, "disagree": 0}, "on_each_pair's_order": {"agree": 3, "disagree": 0, "too_close_to_tell": 3}}, "HSE06 against r²SCAN": {"on_each_member's_sign": {"agree": 4, "disagree": 0}, "on_each_pair's_order": {"agree": 3, "disagree": 0, "too_close_to_tell": 3}, "mean_difference": -0.0275, "mean_absolute_difference_as_percent_of_the_mean_size": 0.0, "mean_absolute_difference_in_changes_between_members_as_percent_of_their_mean_size": 5.8}, "PBEsol against r²SCAN": {"on_each_member's_sign": {"agree": 4, "disagree": 0}, "on_each_pair's_order": {"agree": 3, "disagree": 0, "too_close_to_tell": 3}, "mean_difference": 0.0525, "mean_absolute_difference_as_percent_of_the_mean_size": 0.0, "mean_absolute_difference_in_changes_between_members_as_percent_of_their_mean_size": 6.5}}}, {"quantity": "shift from free SiMe3(OEt)'s O bonded to C and Si, in eV", "methods_and_checks": ["Plane-wave PAW DFT in VASP 6.6.1, as the difference of total energies with and without a core hole, corrected on a surface for the hole's periodic images. Each functional takes the same structure, which r²SCAN+rVV10 in our DFT code relaxed, mostly from a learned potential's proposal. Each element's binding energies are tied to one measured line, so the functionals' agreement on their size shows little, and it's their changes between members that test them. The runs have a frozen core, and on our test molecules r²SCAN's 2p shifts of Al, Si, P and S were on average 6 to 7% larger than all-electron PySCF's, by up to 0.6 eV, and some metals' were off by as large a share or more. A small shift whose initial- and final-state parts nearly cancel can be off by a larger one. A member with unlike atoms of an element gives the sort that its note names. Unless the quantity names an element, that atom can be of another element from one member to the next, as the one that binds comes first. Outside metals each face has its own zero, its vacuum level, so a change of binding energy between faces includes that of their potentials, and spectra wouldn't show it as it stands. Members can differ in their site and coverage, and their own records have the known errors."], "members": [{"member": "hydroxylated α-Al₂O₃(0001), with 15.3 bridging OH per nm²", "note": "1s of O in SiMe3(OEt) (which has no bond to the surface), bonded to C and Si; counted from free SiMe3(OEt)'s O bonded to C and Si; its sort is unchecked against measurements", "r²SCAN": -0.53, "HSE06": -0.53, "PBEsol": -0.54}, {"member": "α-cristobalite SiO₂(101) with 4.9 single silanols per nm²", "note": "1s of O in SiMe3(OEt) (which has no bond to the surface), bonded to C and Si; counted from free SiMe3(OEt)'s O bonded to C and Si; its sort is unchecked against measurements", "r²SCAN": 0.42, "HSE06": 0.41, "PBEsol": 0.39}, {"member": "hydroxylated monoclinic ZrO₂(-111), with 4.5 bridging OH per nm²", "note": "1s of O in SiMe3(OEt), bonded to C and Si, and to Zr of the surface; counted from free SiMe3(OEt)'s O bonded to C and Si; its sort is unchecked against measurements", "r²SCAN": 0.34, "HSE06": 0.38, "PBEsol": 0.29}, {"member": "hydroxylated monoclinic HfO₂(-111), with 2.3 terminal OH and 2.3 bridging OH per nm²", "note": "1s of O in SiMe3(OEt), bonded to C and Si, and to Hf of the surface; counted from free SiMe3(OEt)'s O bonded to C and Si; its sort is unchecked against measurements", "r²SCAN": 0.42, "HSE06": 0.44, "PBEsol": 0.35}], "agreement": {"margin": 0.1, "all methods": {"on_each_member's_sign": {"agree": 4, "disagree": 0}, "on_each_pair's_order": {"agree": 3, "disagree": 0, "too_close_to_tell": 3}}, "HSE06 against r²SCAN": {"on_each_member's_sign": {"agree": 4, "disagree": 0}, "on_each_pair's_order": {"agree": 3, "disagree": 0, "too_close_to_tell": 3}, "mean_difference": 0.0125, "mean_absolute_difference_as_percent_of_the_mean_size": 4.1, "mean_absolute_difference_in_changes_between_members_as_percent_of_their_mean_size": 5.8}, "PBEsol against r²SCAN": {"on_each_member's_sign": {"agree": 4, "disagree": 0}, "on_each_pair's_order": {"agree": 3, "disagree": 0, "too_close_to_tell": 3}, "mean_difference": -0.04, "mean_absolute_difference_as_percent_of_the_mean_size": 9.4, "mean_absolute_difference_in_changes_between_members_as_percent_of_their_mean_size": 6.8}}}, {"quantity": "C 1s binding energy from the clean face's vacuum level, in eV", "methods_and_checks": ["Plane-wave PAW DFT in VASP 6.6.1, as the difference of total energies with and without a core hole, corrected on a surface for the hole's periodic images. Each functional takes the same structure, which r²SCAN+rVV10 in our DFT code relaxed, mostly from a learned potential's proposal. Each element's binding energies are tied to one measured line, so the functionals' agreement on their size shows little, and it's their changes between members that test them. The runs have a frozen core, and on our test molecules r²SCAN's 2p shifts of Al, Si, P and S were on average 6 to 7% larger than all-electron PySCF's, by up to 0.6 eV, and some metals' were off by as large a share or more. A small shift whose initial- and final-state parts nearly cancel can be off by a larger one. A member with unlike atoms of an element gives the sort that its note names. Unless the quantity names an element, that atom can be of another element from one member to the next, as the one that binds comes first. Outside metals each face has its own zero, its vacuum level, so a change of binding energy between faces includes that of their potentials, and spectra wouldn't show it as it stands. Members can differ in their site and coverage, and their own records have the known errors."], "members": [{"member": "hydroxylated α-Al₂O₃(0001), with 15.3 bridging OH per nm²", "note": "1s of C in SiMe3(OEt) (which has no bond to the surface), bonded to 2 H, O and C; its sort is unchecked against measurements", "r²SCAN": 291.26, "HSE06": 291.29, "PBEsol": 291.2}, {"member": "α-cristobalite SiO₂(101) with 4.9 single silanols per nm²", "note": "1s of C in SiMe3(OEt) (which has no bond to the surface), bonded to 3 H and Si; its sort is unchecked against measurements", "r²SCAN": 289.69, "HSE06": 289.7, "PBEsol": 289.7}, {"member": "hydroxylated monoclinic ZrO₂(-111), with 4.5 bridging OH per nm²", "note": "1s of C in SiMe3(OEt), bonded to 3 H and Si; its sort is unchecked against measurements", "r²SCAN": 289.53, "HSE06": 289.58, "PBEsol": 289.52}, {"member": "hydroxylated monoclinic HfO₂(-111), with 2.3 terminal OH and 2.3 bridging OH per nm²", "note": "1s of C in SiMe3(OEt), bonded to 3 H and Si; its sort is unchecked against measurements", "r²SCAN": 289.24, "HSE06": 289.28, "PBEsol": 289.23}]}, {"quantity": "shift from free SiMe3(OEt)'s C bonded to 2 H, O and C, in eV", "methods_and_checks": ["Plane-wave PAW DFT in VASP 6.6.1, as the difference of total energies with and without a core hole, corrected on a surface for the hole's periodic images. Each functional takes the same structure, which r²SCAN+rVV10 in our DFT code relaxed, mostly from a learned potential's proposal. Each element's binding energies are tied to one measured line, so the functionals' agreement on their size shows little, and it's their changes between members that test them. The runs have a frozen core, and on our test molecules r²SCAN's 2p shifts of Al, Si, P and S were on average 6 to 7% larger than all-electron PySCF's, by up to 0.6 eV, and some metals' were off by as large a share or more. A small shift whose initial- and final-state parts nearly cancel can be off by a larger one. A member with unlike atoms of an element gives the sort that its note names. Unless the quantity names an element, that atom can be of another element from one member to the next, as the one that binds comes first. Outside metals each face has its own zero, its vacuum level, so a change of binding energy between faces includes that of their potentials, and spectra wouldn't show it as it stands. Members can differ in their site and coverage, and their own records have the known errors."], "members": [{"member": "hydroxylated α-Al₂O₃(0001), with 15.3 bridging OH per nm²", "note": "1s of C in SiMe3(OEt) (which has no bond to the surface), bonded to 2 H, O and C; counted from free SiMe3(OEt)'s C bonded to 2 H, O and C; its sort is unchecked against measurements", "r²SCAN": -0.78, "HSE06": -0.77, "PBEsol": -0.82}, {"member": "α-cristobalite SiO₂(101) with 4.9 single silanols per nm²", "note": "1s of C in SiMe3(OEt) (which has no bond to the surface), bonded to 2 H, O and C; counted from free SiMe3(OEt)'s C bonded to 2 H, O and C; its sort is unchecked against measurements", "r²SCAN": 0.04, "HSE06": 0.05, "PBEsol": 0.0}, {"member": "hydroxylated monoclinic ZrO₂(-111), with 4.5 bridging OH per nm²", "note": "1s of C in SiMe3(OEt), bonded to 2 H, O and C; counted from free SiMe3(OEt)'s C bonded to 2 H, O and C; its sort is unchecked against measurements", "r²SCAN": -0.22, "HSE06": -0.18, "PBEsol": -0.29}, {"member": "hydroxylated monoclinic HfO₂(-111), with 2.3 terminal OH and 2.3 bridging OH per nm²", "note": "1s of C in SiMe3(OEt), bonded to 2 H, O and C; counted from free SiMe3(OEt)'s C bonded to 2 H, O and C; its sort is unchecked against measurements", "r²SCAN": -0.39, "HSE06": -0.35, "PBEsol": -0.46}], "agreement": {"margin": 0.1, "all methods": {"on_each_member's_sign": {"agree": 3, "disagree": 0, "too_close_to_tell": 1}, "on_each_pair's_order": {"agree": 6, "disagree": 0}}, "HSE06 against r²SCAN": {"on_each_member's_sign": {"agree": 3, "disagree": 0, "too_close_to_tell": 1}, "on_each_pair's_order": {"agree": 6, "disagree": 0}, "mean_difference": 0.025, "mean_absolute_difference_as_percent_of_the_mean_size": 7.0, "mean_absolute_difference_in_changes_between_members_as_percent_of_their_mean_size": 4.6}, "PBEsol against r²SCAN": {"on_each_member's_sign": {"agree": 3, "disagree": 0, "too_close_to_tell": 1}, "on_each_pair's_order": {"agree": 6, "disagree": 0}, "mean_difference": -0.055, "mean_absolute_difference_as_percent_of_the_mean_size": 15.4, "mean_absolute_difference_in_changes_between_members_as_percent_of_their_mean_size": 4.6}}}, {"quantity": "shift from free SiMe3(OEt)'s C bonded to 3 H and Si, in eV", "methods_and_checks": ["Plane-wave PAW DFT in VASP 6.6.1, as the difference of total energies with and without a core hole, corrected on a surface for the hole's periodic images. Each functional takes the same structure, which r²SCAN+rVV10 in our DFT code relaxed, mostly from a learned potential's proposal. Each element's binding energies are tied to one measured line, so the functionals' agreement on their size shows little, and it's their changes between members that test them. The runs have a frozen core, and on our test molecules r²SCAN's 2p shifts of Al, Si, P and S were on average 6 to 7% larger than all-electron PySCF's, by up to 0.6 eV, and some metals' were off by as large a share or more. A small shift whose initial- and final-state parts nearly cancel can be off by a larger one. A member with unlike atoms of an element gives the sort that its note names. Unless the quantity names an element, that atom can be of another element from one member to the next, as the one that binds comes first. Outside metals each face has its own zero, its vacuum level, so a change of binding energy between faces includes that of their potentials, and spectra wouldn't show it as it stands. Members can differ in their site and coverage, and their own records have the known errors."], "members": [{"member": "hydroxylated α-Al₂O₃(0001), with 15.3 bridging OH per nm²", "note": "1s of C in SiMe3(OEt) (which has no bond to the surface), bonded to 3 H and Si; counted from free SiMe3(OEt)'s C bonded to 3 H and Si; its sort is unchecked against measurements", "r²SCAN": -0.78, "HSE06": -0.78, "PBEsol": -0.82}, {"member": "α-cristobalite SiO₂(101) with 4.9 single silanols per nm²", "note": "1s of C in SiMe3(OEt) (which has no bond to the surface), bonded to 3 H and Si; counted from free SiMe3(OEt)'s C bonded to 3 H and Si; its sort is unchecked against measurements", "r²SCAN": -0.08, "HSE06": -0.09, "PBEsol": -0.12}, {"member": "hydroxylated monoclinic ZrO₂(-111), with 4.5 bridging OH per nm²", "note": "1s of C in SiMe3(OEt), bonded to 3 H and Si; counted from free SiMe3(OEt)'s C bonded to 3 H and Si; its sort is unchecked against measurements", "r²SCAN": -0.23, "HSE06": -0.2, "PBEsol": -0.3}, {"member": "hydroxylated monoclinic HfO₂(-111), with 2.3 terminal OH and 2.3 bridging OH per nm²", "note": "1s of C in SiMe3(OEt), bonded to 3 H and Si; counted from free SiMe3(OEt)'s C bonded to 3 H and Si; its sort is unchecked against measurements", "r²SCAN": -0.53, "HSE06": -0.51, "PBEsol": -0.58}], "agreement": {"margin": 0.1, "all methods": {"on_each_member's_sign": {"agree": 3, "disagree": 0, "too_close_to_tell": 1}, "on_each_pair's_order": {"agree": 6, "disagree": 0}}, "HSE06 against r²SCAN": {"on_each_member's_sign": {"agree": 3, "disagree": 0, "too_close_to_tell": 1}, "on_each_pair's_order": {"agree": 6, "disagree": 0}, "mean_difference": 0.01, "mean_absolute_difference_as_percent_of_the_mean_size": 3.7, "mean_absolute_difference_in_changes_between_members_as_percent_of_their_mean_size": 5.8}, "PBEsol against r²SCAN": {"on_each_member's_sign": {"agree": 3, "disagree": 0, "too_close_to_tell": 1}, "on_each_pair's_order": {"agree": 6, "disagree": 0}, "mean_difference": -0.05, "mean_absolute_difference_as_percent_of_the_mean_size": 12.3, "mean_absolute_difference_in_changes_between_members_as_percent_of_their_mean_size": 4.2}}}, {"quantity": "shift from free SiMe3(OEt)'s C bonded to 3 H and C, in eV", "methods_and_checks": ["Plane-wave PAW DFT in VASP 6.6.1, as the difference of total energies with and without a core hole, corrected on a surface for the hole's periodic images. Each functional takes the same structure, which r²SCAN+rVV10 in our DFT code relaxed, mostly from a learned potential's proposal. Each element's binding energies are tied to one measured line, so the functionals' agreement on their size shows little, and it's their changes between members that test them. The runs have a frozen core, and on our test molecules r²SCAN's 2p shifts of Al, Si, P and S were on average 6 to 7% larger than all-electron PySCF's, by up to 0.6 eV, and some metals' were off by as large a share or more. A small shift whose initial- and final-state parts nearly cancel can be off by a larger one. A member with unlike atoms of an element gives the sort that its note names. Unless the quantity names an element, that atom can be of another element from one member to the next, as the one that binds comes first. Outside metals each face has its own zero, its vacuum level, so a change of binding energy between faces includes that of their potentials, and spectra wouldn't show it as it stands. Members can differ in their site and coverage, and their own records have the known errors."], "members": [{"member": "hydroxylated α-Al₂O₃(0001), with 15.3 bridging OH per nm²", "note": "1s of C in SiMe3(OEt) (which has no bond to the surface), bonded to 3 H and C; counted from free SiMe3(OEt)'s C bonded to 3 H and C; its sort is unchecked against measurements", "r²SCAN": -0.82, "HSE06": -0.81, "PBEsol": -0.87}, {"member": "α-cristobalite SiO₂(101) with 4.9 single silanols per nm²", "note": "1s of C in SiMe3(OEt) (which has no bond to the surface), bonded to 3 H and C; counted from free SiMe3(OEt)'s C bonded to 3 H and C; its sort is unchecked against measurements", "r²SCAN": -0.02, "HSE06": -0.02, "PBEsol": -0.06}, {"member": "hydroxylated monoclinic ZrO₂(-111), with 4.5 bridging OH per nm²", "note": "1s of C in SiMe3(OEt), bonded to 3 H and C; counted from free SiMe3(OEt)'s C bonded to 3 H and C; its sort is unchecked against measurements", "r²SCAN": -0.25, "HSE06": -0.22, "PBEsol": -0.32}, {"member": "hydroxylated monoclinic HfO₂(-111), with 2.3 terminal OH and 2.3 bridging OH per nm²", "note": "1s of C in SiMe3(OEt), bonded to 3 H and C; counted from free SiMe3(OEt)'s C bonded to 3 H and C; its sort is unchecked against measurements", "r²SCAN": -0.23, "HSE06": -0.22, "PBEsol": -0.31}], "agreement": {"margin": 0.1, "all methods": {"on_each_member's_sign": {"agree": 3, "disagree": 0, "too_close_to_tell": 1}, "on_each_pair's_order": {"agree": 5, "disagree": 0, "too_close_to_tell": 1}}, "HSE06 against r²SCAN": {"on_each_member's_sign": {"agree": 3, "disagree": 0, "too_close_to_tell": 1}, "on_each_pair's_order": {"agree": 5, "disagree": 0, "too_close_to_tell": 1}, "mean_difference": 0.0125, "mean_absolute_difference_as_percent_of_the_mean_size": 3.8, "mean_absolute_difference_in_changes_between_members_as_percent_of_their_mean_size": 3.7}, "PBEsol against r²SCAN": {"on_each_member's_sign": {"agree": 3, "disagree": 0, "too_close_to_tell": 1}, "on_each_pair's_order": {"agree": 5, "disagree": 0, "too_close_to_tell": 1}, "mean_difference": -0.06, "mean_absolute_difference_as_percent_of_the_mean_size": 18.2, "mean_absolute_difference_in_changes_between_members_as_percent_of_their_mean_size": 5.8}}}, {"quantity": "shift from the substrate's own line, of a surface atom that the species has changed, in eV", "methods_and_checks": ["Plane-wave PAW DFT in VASP 6.6.1, as the difference of total energies with and without a core hole, corrected on a surface for the hole's periodic images. Each functional takes the same structure, which r²SCAN+rVV10 in our DFT code relaxed, mostly from a learned potential's proposal. Each element's binding energies are tied to one measured line, so the functionals' agreement on their size shows little, and it's their changes between members that test them. The runs have a frozen core, and on our test molecules r²SCAN's 2p shifts of Al, Si, P and S were on average 6 to 7% larger than all-electron PySCF's, by up to 0.6 eV, and some metals' were off by as large a share or more. A small shift whose initial- and final-state parts nearly cancel can be off by a larger one. A member with unlike atoms of an element gives the sort that its note names. Unless the quantity names an element, that atom can be of another element from one member to the next, as the one that binds comes first. Outside metals each face has its own zero, its vacuum level, so a change of binding energy between faces includes that of their potentials, and spectra wouldn't show it as it stands. Members can differ in their site and coverage, and their own records have the known errors."], "members": [{"member": "hydroxylated monoclinic ZrO₂(-111), with 4.5 bridging OH per nm²", "note": "3d5/2 of surface Zr bonded to 6 O, and to O of the species; its sort is unchecked against measurements", "r²SCAN": 0.42, "HSE06": 0.46, "PBEsol": 0.39}, {"member": "hydroxylated monoclinic HfO₂(-111), with 2.3 terminal OH and 2.3 bridging OH per nm²", "note": "4f7/2 of surface Hf bonded to 6 O, and to O of the species; its sort is unchecked against measurements", "r²SCAN": 0.32, "HSE06": 0.36, "PBEsol": 0.3}], "agreement": {"margin": 0.1, "all methods": {"on_each_member's_sign": {"agree": 2, "disagree": 0}, "on_each_pair's_order": {"agree": 0, "disagree": 0, "too_close_to_tell": 1}}, "HSE06 against r²SCAN": {"on_each_member's_sign": {"agree": 2, "disagree": 0}, "on_each_pair's_order": {"agree": 0, "disagree": 0, "too_close_to_tell": 1}, "mean_difference": 0.04, "mean_absolute_difference_as_percent_of_the_mean_size": 10.8, "mean_absolute_difference_in_changes_between_members_as_percent_of_their_mean_size": null}, "PBEsol against r²SCAN": {"on_each_member's_sign": {"agree": 2, "disagree": 0}, "on_each_pair's_order": {"agree": 0, "disagree": 0, "too_close_to_tell": 1}, "mean_difference": -0.025, "mean_absolute_difference_as_percent_of_the_mean_size": 6.8, "mean_absolute_difference_in_changes_between_members_as_percent_of_their_mean_size": null}}}]}